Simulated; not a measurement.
{"formula": "CsCuAl2Br8", "space_group": "P-3", "property": "relaxed structure and formation energy", "method": {"name": "r²SCAN+rVV10", "program": "dft"}, "notes": ["A learned potential took the relaxation's first steps, and DFT finished it. No distortion of lower symmetry was looked for, except any that an order of spins or orbitals brings, so the crystal may be unstable against one.", "The hull is built from a list of measured and predicted phases of these elements, in the same method. Most of those were relaxed by a learned potential and then loosely by DFT, which in a few left the potential's cell as it was.", "In our tests the cohesive energies of 22 transition metals missed by 0.4 eV per atom on average, and a compound carries its elements' errors in proportion.", "A label such as Br1 counts that element's sites, in the structure's order.", "The formation energy is relative to bcc Cs, fcc Cu, fcc Al and solid Br₂.", "Our list of phases has no other structure of this formula, so none was compared.", "r²SCAN binds monovalent Cu in halides too weakly against divalent Cu and the metal, by 0.3 to 0.5 eV for each Cu atom in our tests against measurement. So it makes the real CuCl, CuBr and CuI unstable, and halides with less Cu too stable.", "r²SCAN+rVV10 puts Cu's and Ag's filled d levels too high, so such a compound's gap is typically 1 to 2 eV too narrow, and can close."], "structure": {"cell": {"a": 6.62, "c": 9.439}, "sites": [["Cs", "1a", 0, 0, 0], ["Cu", "1b", 0, 0, 0.5], ["Al", "2d", "1/3", "2/3", 0.2596], ["Br", "2d", "1/3", "2/3", 0.0148], ["Br", "6g", 0.0033, 0.3286, 0.334]], "relaxed_in": "r²SCAN+rVV10", "before_relaxation": {"source": "a calculated one from the Alexandria database", "space_group": "P-3", "cell": {"a": 6.868, "c": 10.03}, "sites": [["Cs", "1a", 0, 0, 0], ["Cu", "1b", 0, 0, 0.5], ["Al", "2d", "1/3", "2/3", 0.2692], ["Br", "2d", "1/3", "2/3", 0.0366], ["Br", "6g", 0.0211, 0.3291, 0.3383]]}}, "values": {"formation_energy_eV_per_atom": -1.274, "energy_above_hull_meV_per_atom": 24, "cohesive_energy_eV_per_atom": 3.29, "band_gap_eV": 2.55, "gap_is_direct": false, "least_direct_gap_eV": 2.58, "density_g_per_cm3": 4.12, "volume_Å3_per_atom": 29.85, "magnetic_order": "none", "dimensions_of_bonding": 3, "is_polar": false, "nearest_neighbours_Å": {"Al–Br": 2.31, "Cu–Br": 2.67, "Cs–Br": 3.82}, "neighbours": {"Cs": "12 Br at 3.82 Å [CsBr₁₂ cuboctahedron]", "Cu": "6 Br at 2.67 Å [CuBr₆ octahedron]", "Al": "4 Br (1 at 2.31 and 3 at 2.32 Å) [AlBr₄ tetrahedron]", "Br1": "1 Al at 2.31 Å and 3 Cs at 3.82 Å", "Br2": "1 Al at 2.32 Å, 1 Cu at 2.67 Å (Al–Br–Cu 126°) and 1 Cs at 3.82 Å"}, "lowest_mixture_of_other_formulas": [{"formula": "CuAlBr4", "space_group": "P-42c", "share_of_atoms": 0.5, "formation_energy_eV_per_atom": -0.961, "structure_is_from": "the Materials Project"}, {"formula": "CsAlBr4", "space_group": "P2_12_12_1", "share_of_atoms": 0.5, "formation_energy_eV_per_atom": -1.634, "structure_is_by_analogy": true}], "energy_above_that_mixture_meV_per_atom": 24}, "notes_on_the_results": {"notes": ["Through its 6 Br, Cu shares corners with 6 Al. Through its 4 Br, Al shares corners with 3 Cu. That count leaves out Cs.", "The CsAlBr₄ in the mixture lies 5 meV per atom below a measured form, which is in space group Pnma (COD 1557179).", "No moments survive from a start with parallel spins.", "The band gap is indirect, from M to Γ. The least direct gap lies at Γ."], "on_the_method": {"known_error": "On compounds with a large volume per atom in our tests, it missed measured formation enthalpies by 0.06 eV per atom and volumes by 1.7% on average. Its competing phases and elements may have used any of our builds. Put on one zero, their energies agreed within 0.13 meV per atom in nine of ten, but about one magnetic run in fifty ended in another state."}}, "run_times": {"relaxation_and_ground_state": ["The learned potential PET-MAD, first guess at the structure, which DFT may not use (12 atoms): 15 s on 4 vCPUs (Intel Xeon).", "r²SCAN+rVV10 single point (12 atoms, 24 k-points, spin-polarised): 14 s on 4 vCPUs (Intel Xeon).", "r²SCAN+rVV10 single point (12 atoms, 150 k-points): 7 s on 16 vCPUs (Intel Xeon).", "r²SCAN+rVV10 relaxation (12 atoms, 24 k-points, 6 steps): 19 s on 4 vCPUs (Intel Xeon).", "r²SCAN+rVV10 single point with band energies (12 atoms, 24 k-points, bands at 39 k-points): 12 s on 16 vCPUs (Intel Xeon).", "r²SCAN+rVV10 single point with band energies (12 atoms, 24 k-points, bands at 10 k-points): 8 s on 4 vCPUs (Intel Xeon).", "Together these used 8.8 vCPU-minutes."]}}